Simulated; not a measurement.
{"formula": "La2PdAu3Al4", "space_group": "P-4m2", "property": "orbital make-up of the electronic states", "method": {"name": "r²SCAN, with Löwdin's projections of the states", "program": "our DFT code", "known_error": "In our tests on 61 crystals, our DFT code and VASP agreed within 0.05 eV on a centre and 1 point on a share nine times in ten, but another choice of orbitals often changes a share by 10 to 60% of itself, and typically moves a centre by 0.1 eV, or by 0.3 for an early metal's d and 0.7 for a metal's p."}, "notes": ["Our DFT code projects the states on free atoms' orbitals, made orthogonal by Löwdin's method, and our own script averages over energy, so counts and shares are approximate.", "A shell's centre is the mean energy of the middle 80% of its filled states, over all its element's atoms, and its marks are the means around their 10% and 90% points. Its count includes its share of the bonds, so a formally empty shell has one too.", "Energies are from the Fermi level, and states are counted down to −12 eV, or −17 for La 5d and Al 3p. A shell may have gaps between its marks, so its centre is a mean and needn't be a level. Weight in a distant band can pull a mark far out, and the centre too.", "Densities of states are of both spins, and are converged to about 5%, except beside narrow peaks and in dips. Those at the Fermi level are averaged over about 0.1 eV, so beside a steep edge they take in its tail.", "The rest of the states lies in shells that aren't named, such as most elements' outer s, or in no orbital, as between the atoms. Most metals' empty p shells aren't projected on, so their neighbours' counts and shares take in part of that weight.", "The d shell of La is wide enough to take in part of the neighbours' states, so its weight in the filled states and at the Fermi level can be too high.", "The f shell of La is empty in the free atom, so its count is mixed in from other states, and its weight in the filled states and at the Fermi level depends much on the projection.", "These states are calculated without spin–orbit coupling, which would split Au 5d."], "structure": {"cell": {"a": 4.434, "c": 10.432}, "sites": [["La", "2g", 0, 0.5, 0.249], ["Pd", "1a", 0, 0, 0], ["Au", "1b", 0.5, 0.5, 0], ["Au", "2g", 0, 0.5, 0.6319], ["Al", "1c", 0.5, 0.5, 0.5], ["Al", "1d", 0, 0, 0.5], ["Al", "2g", 0, 0.5, 0.8773]], "relaxed_in": "r²SCAN", "starting_structure": "a calculated one from the Alexandria database"}, "values": {"filled_shells": {"La 5d": {"electrons_per_atom": 2.2, "centre_eV": -2.32, "lower_mark_eV": -6.5, "upper_mark_eV": -0.2}, "La 4f": {"electrons_per_atom": 0.1, "centre_eV": -1.96, "lower_mark_eV": -5.7, "upper_mark_eV": -0.2}, "Pd 4d": {"electrons_per_atom": 9.3, "centre_eV": -3.37, "lower_mark_eV": -4.7, "upper_mark_eV": -2.1}, "Au 5d": {"electrons_per_atom": 9.5, "centre_eV": -5.49, "lower_mark_eV": -6.4, "upper_mark_eV": -4.3}, "Al 3p": {"electrons_per_atom": 2.2, "centre_eV": -2.91, "lower_mark_eV": -6.6, "upper_mark_eV": -0.4}}, "states_at_the_fermi_level_per_eV_per_atom": 0.51, "mean_states_per_eV_per_atom_in_ranges_from_the_fermi_level": {"−1.5 to 0 eV": 0.54, "−0.3 to 0 eV": 0.53, "0 to 0.3 eV": 0.55, "0 to 1.5 eV": 0.4}, "shares_at_the_fermi_level_percent": {"Al 3p": 39, "La 5d": 36, "Au 5d": 6, "Pd 4d": 5, "La 4f": 3, "the rest": 11}, "states_at_the_fermi_level_per_eV_per_atom_of_its_element": {"La 5d": 0.93, "La 4f": 0.078, "Pd 4d": 0.24, "Au 5d": 0.096, "Al 3p": 0.5}}, "ground_state": {"method": "r²SCAN", "program": "our DFT code", "energy_above_hull_meV_per_atom": 0, "magnetic_order": "none"}, "notes_on_the_results": {"notes": ["Within 1.5 eV of the Fermi level the density of states, per eV and atom and averaged over about 0.1 eV, is highest (0.65) at −0.70 eV. It stays above half of that from −1.73 to +1.13 eV, which reaches beyond those 1.5 eV. Within 1.5 eV of the Fermi level it is lowest (0.32) at +1.25 eV."]}, "run_times": {"this_property": ["Our DFT code, r²SCAN single point with density of states (10 atoms, 256 k-points, 1,575-point k-mesh for the density of states): 32 s on 16 vCPUs (AMD EPYC)."]}}